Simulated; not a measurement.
{"formula": "Cs2CaP2O6", "space_group": "R-3m", "property": "refractive index and optical absorption", "method": {"name": "r²SCAN by independent particles, moved to HSE06's gap, without excitons, local fields, phonons or spin–orbit coupling", "program": "dft", "known_error": "In our tests on 54 crystals with direct gaps over 1.2 eV, it missed the refractive index measured below the gap by 3% on average, while Abbe numbers were about a quarter too high, and absorption near the edge was often only half the measured."}, "notes": ["The onsets share the error of HSE06's gap. In our tests on 19 crystals other than halides to which it gave over 6 eV, HSE06 missed the measured gap, mostly an edge of absorption, by 0.65 eV on average, and was usually too narrow.", "Coordinates of k are in the reciprocal axes of the conventional cell.", "The remaining notes are on the crystal's structure and ground state.", "The gap in r²SCAN is typically 20 to 30% too narrow, by our tests."], "structure": {"cell": {"a": 6.045, "c": 17.112}, "sites": [["Cs", "6c", 0, 0, 0.2274], ["Ca", "3a", 0, 0, 0], ["P", "6c", 0, 0, 0.435], ["O", "18h", 0.1407, 0.8593, 0.5907]], "relaxed_in": "r²SCAN", "starting_structure": "a guess, made by putting other elements into another crystal's structure, and relaxing or resizing it with learned potentials"}, "values": {"refractive_index_at_long_wavelengths": 1.72, "electronic_permittivity": 2.94, "refractive_index_at_589_nm": 1.73, "refractive_index_at_589_nm_by_polarisation": {"across c": 1.74, "along c": 1.73}, "birefringence_at_long_wavelengths": 0.012, "birefringence_at_589_nm": 0.011, "abbe_number": 60, "onset_of_direct_absorption_at_1_per_μm_eV": 7.31, "onset_above_band_gap_eV": 0.71, "onset_of_direct_absorption_at_10_per_μm_eV": 7.55, "direct_absorption_at_589_nm_per_μm": 0, "efficiency_of_an_ideal_solar_cell_0.5_μm_thick_by_direct_absorption_percent": 0.0}, "ground_state": {"method": "r²SCAN", "program": "dft", "energy_above_hull_meV_per_atom": 9, "magnetic_order": "none"}, "notes_on_the_results": {"notes": ["Every transition is moved up by 1.04 eV, which makes the least direct gap 7.22 eV, as in HSE06. The band gap in HSE06 is 6.61 eV, and without phonons nothing is absorbed between the two.", "The transition across r²SCAN's least direct gap, at the zone-boundary point k = (0, 0, 1.5), is weak: its Kane energy 2|p|²/m is 0.44 eV, as a mean over polarisations (0.47 across c and 0.37 along c). That is summed over the 3 transitions within about 0.03 eV of the lowest. The first transition at that point whose mean Kane energy is 1 eV or more lies 0.70 eV higher.", "The polarisations' onsets lie close together: their spread, from where one reaches 1 per μm to where all do, is 0.03 eV.", "Up to 14 eV, the mean ε₂, smoothed by 0.1 eV, has peaks of 3.7 at 8.6 eV, 3.0 at 9.8 eV, 3.1 at 10.8 eV and 2.9 at 11.8 eV."]}, "run_times": {"this_property": ["HSE06 single point with band energies (11 atoms, 3×3×3 k-mesh, bands at 4 k-points): 11 s on 16 vCPUs (Intel Xeon).", "r²SCAN single point with independent-particle optics (11 atoms, 108 k-points, 82 bands, k·p interpolation between the k-points): 38 s on 4 vCPUs (Intel Xeon).", "r²SCAN single point with independent-particle optics (11 atoms, 108 k-points, 1 k-point for the optics, 31 empty bands): 14 s on 4 vCPUs (Intel Xeon).", "Together these used 6.4 vCPU-minutes."]}}